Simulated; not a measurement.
{"material": "amorphous Zr₀.₆Hf₀.₄O₂ on GaN", "family": "amorphous insulators on GaN and silicon carbide", "design": {"channel": "GaN", "host": "Zr", "guest": "Hf", "share": 0.4, "nitrogen": 0}, "what": "one cell of amorphous Zr₀.₆Hf₀.₄O₂", "formula": "Hf13Zr20O66", "method": "Quenched from the melt with the learned potential PET-MAD, which also gave the vibrations, and relaxed with its cell in r²SCAN (our DFT code). The gap with vibrations is from one snapshot, so its difference from the gap at rest is noisy. A gap is at Γ. It passes over one filled level for every 20 anions, and up to as many empty ones that are spread over fewer than ten atoms. The optical permittivity is from r²SCAN in VASP.", "check_against_measurements": {"summary": "Barriers for holes were compared with 18 photoemission values from three groups, mostly of simple oxides on GaN. A change of insulator within one group's values was 0.63 eV off, against 1.03 eV for predicting no change, but among the metal oxides alone it was hardly better than predicting no change. Barriers for electrons failed the same check (1.6 eV off, no better than no change), and oxynitrides, the interface's own dipole and the other properties are unchecked.", "properties": {"barrier for holes": {"bar": "missed, with an error in a change of 0.63 eV, where 0.5 was allowed and predicting no change gives 1.03", "least_change_taken_as_resolved": "0.65 eV"}}, "failed": {"barrier for electrons": "an error in a change of 1.63 eV, against a bar of 0.50 and 1.60 for predicting no change"}}, "known_limit": "Against 12 measured cases on GaN and SiC, ten of this method's conduction edges were within about 0.8 eV, as often high as low. MgO's was about 3 eV too low, and that of an oxide of Al and Ti 1.5 eV too high. So a change in the barrier for electrons between insulators was no better than predicting none.", "caveats": ["By our own rule, a cell is partly crystallised if its cations' strongest Bragg peak is over half a perfect crystal's. Glassy ones have 0.15 to 0.4 of it, and some lie between.", "The hybrid's gaps of these glasses can miss those of real films by about 2 eV either way. Silica's is 9.9 eV against a measured 8.9 (Afanas'ev and Stesmans, 2000), and MgO's barriers on GaN are 2.3 eV for holes and 0.1 for electrons, against a measured 1.2 and 2.8 (Supardan and colleagues, 2019)."], "quench_ps": 13.8, "partly_crystallised": false, "density_g_cm3": 6.915, "optical_permittivity_zz": 4.548, "gap_ev": {"r2scan": 4.239, "hse06": 5.331, "dielectric_dependent_pbe0": 5.812, "dielectric_dependent_pbe0_with_vibrations": 5.534}, "cations": {"Hf": {"anions_around": 6.846, "median_bond_angstrom": 2.122}, "Zr": {"anions_around": 6.6, "median_bond_angstrom": 2.137}}, "largest_force_left_ev_angstrom": 0.038, "structure_from_learned_potential": {"lattice_angstrom": [[10.775, 0.0, 0.0], [0.0, 10.775, 0.0], [0.0, 0.0, 10.775]], "sites_fractional": [["O", 0.0583, 0.0088, 0.8294], ["O", 0.2771, 0.4945, 0.1441], ["O", 0.7949, 0.9951, 0.2865], ["Hf", 0.751, 0.5953, 0.1256], ["Hf", 0.7117, 0.8311, 0.3392], ["O", 0.8834, 0.1814, 0.8207], ["Zr", 0.2067, 0.026, 0.7038], ["Hf", 0.4395, 0.0437, 0.422], ["O", 0.4308, 0.4103, 0.3229], ["O", 0.4455, 0.3168, 0.1023], ["Zr", 0.1075, 0.4797, 0.5115], ["O", 0.7642, 0.4567, 0.2767], ["O", 0.7223, 0.3856, 0.8633], ["Hf", 0.8989, 0.0192, 0.13], ["O", 0.6596, 0.7846, 0.5323], ["O", 0.2332, 0.5351, 0.922], ["O", 0.021, 0.6587, 0.9555], ["Zr", 0.2868, 0.7915, 0.5158], ["O", 0.8977, 0.86, 0.036], ["O", 0.0402, 0.3778, 0.8782], ["Hf", 0.0867, 0.699, 0.7845], ["Zr", 0.001, 0.7155, 0.3438], ["O", 0.6074, 0.6597, 0.3256], ["O", 0.7224, 0.2651, 0.136], ["O", 0.2475, 0.3695, 0.6099], ["O", 0.5221, 0.8996, 0.3264], ["O", 0.8316, 0.2402, 0.3931], ["O", 0.9548, 0.8157, 0.7148], ["Zr", 0.0957, 0.5072, 0.055], ["O", 0.9243, 0.1956, 0.0563], ["Zr", 0.69, 0.8453, 0.9629], ["O", 0.446, 0.7394, 0.6148], ["Hf", 0.8162, 0.437, 0.47], ["O", 0.7398, 0.3246, 0.6375], ["Hf", 0.8861, 0.4017, 0.7638], ["Zr", 0.4106, 0.5029, 0.0182], ["Zr", 0.5547, 0.8891, 0.6652], ["O", 0.3725, 0.9745, 0.5992], ["O", 0.4689, 0.997, 0.0509], ["Zr", 0.828, 0.7128, 0.6183], ["O", 0.5611, 0.2021, 0.8793], ["O", 0.0864, 0.6562, 0.1833], ["Zr", 0.4602, 0.7487, 0.2303], ["Zr", 0.9014, 0.0055, 0.7227], ["Hf", 0.4054, 0.1599, 0.9911], ["Zr", 0.0741, 0.1748, 0.9263], ["O", 0.1947, 0.8246, 0.6745], ["O", 0.1973, 0.802, 0.9119], ["O", 0.1629, 0.2028, 0.7489], ["O", 0.5011, 0.2342, 0.611], ["O", 0.3182, 0.0304, 0.8642], ["O", 0.2939, 0.1425, 0.1604], ["O", 0.5227, 0.8456, 0.8521], ["O", 0.5602, 0.1745, 0.3478], ["O", 0.2191, 0.4031, 0.3894], ["O", 0.7103, 0.5621, 0.5828], ["Zr", 0.597, 0.3553, 0.2499], ["Hf", 0.2787, 0.3247, 0.229], ["O", 0.88, 0.8458, 0.4567], ["O", 0.5913, 0.0222, 0.5369], ["Zr", 0.6733, 0.1952, 0.5046], ["O", 0.034, 0.8863, 0.26], ["O", 0.982, 0.4395, 0.3593], ["O", 0.0273, 0.1237, 0.2864], ["O", 0.245, 0.2643, 0.9529], ["O", 0.1469, 0.5508, 0.6944], ["O", 0.385, 0.6794, 0.3879], ["O", 0.9632, 0.3821, 0.594], ["O", 0.7369, 0.672, 0.9557], ["O", 0.1472, 0.6729, 0.4602], ["O", 0.6432, 0.7988, 0.1443], ["O", 0.902, 0.5852, 0.7456], ["O", 0.0977, 0.3411, 0.1564], ["O", 0.4242, 0.6962, 0.0463], ["O", 0.0476, 0.0246, 0.5783], ["O", 0.5832, 0.5108, 0.1155], ["O", 0.4196, 0.4143, 0.845], ["Hf", 0.2238, 0.3905, 0.794], ["Zr", 0.7387, 0.2136, 0.9597], ["O", 0.9203, 0.6102, 0.4922], ["O", 0.7337, 0.9002, 0.7533], ["O", 0.8159, 0.0803, 0.5726], ["O", 0.2756, 0.932, 0.385], ["Zr", 0.5437, 0.6159, 0.5029], ["O", 0.3171, 0.1845, 0.4025], ["Zr", 0.5685, 0.3558, 0.7401], ["Hf", 0.1876, 0.0154, 0.2365], ["Zr", 0.9311, 0.0433, 0.4288], ["Hf", 0.3669, 0.8684, 0.9645], ["O", 0.4745, 0.4752, 0.6064], ["O", 0.8339, 0.7075, 0.2564], ["O", 0.2695, 0.8647, 0.1413], ["O", 0.9003, 0.4766, 0.0895], ["Hf", 0.386, 0.3416, 0.4928], ["O", 0.0867, 0.0188, 0.0662], ["O", 0.7468, 0.03, 0.0055], ["Zr", 0.0804, 0.806, 0.062], ["Zr", 0.9137, 0.328, 0.219], ["O", 0.6298, 0.3809, 0.4394]]}, "structure_after_r2scan": {"lattice_angstrom": [[10.777, 0.214, -0.292], [0.214, 10.659, 0.22], [-0.292, 0.22, 10.89]], "sites_fractional": [["O", 0.0564, 0.0109, 0.8155], ["O", 0.2725, 0.4913, 0.1299], ["O", 0.7973, 0.993, 0.2812], ["Hf", 0.744, 0.5997, 0.1261], ["Hf", 0.7122, 0.8337, 0.3333], ["O", 0.8757, 0.181, 0.8318], ["Zr", 0.1974, 0.0305, 0.6949], ["Hf", 0.4407, 0.0467, 0.4219], ["O", 0.4354, 0.4121, 0.3157], ["O", 0.4466, 0.3128, 0.1043], ["Zr", 0.1107, 0.4727, 0.5077], ["O", 0.7697, 0.4521, 0.2787], ["O", 0.7161, 0.3955, 0.861], ["Hf", 0.8998, 0.0239, 0.1323], ["O", 0.6691, 0.7839, 0.5433], ["O", 0.2168, 0.5421, 0.9089], ["O", 0.0125, 0.6653, 0.9515], ["Zr", 0.2852, 0.7911, 0.5197], ["O", 0.9017, 0.8826, 0.015], ["O", 0.0337, 0.3777, 0.8786], ["Hf", 0.0921, 0.6914, 0.7863], ["Zr", 0.0063, 0.7163, 0.3326], ["O", 0.6122, 0.6603, 0.3331], ["O", 0.7308, 0.2617, 0.1468], ["O", 0.257, 0.3648, 0.6089], ["O", 0.5256, 0.907, 0.3277], ["O", 0.8314, 0.2243, 0.4111], ["O", 0.9444, 0.8198, 0.7132], ["Zr", 0.0876, 0.5044, 0.0465], ["O", 0.9255, 0.2009, 0.0546], ["Zr", 0.6588, 0.8687, 0.9742], ["O", 0.4514, 0.7352, 0.6146], ["Hf", 0.8231, 0.4235, 0.4666], ["O", 0.7359, 0.3112, 0.6492], ["Hf", 0.8784, 0.4035, 0.7595], ["Zr", 0.4077, 0.5035, 0.0159], ["Zr", 0.5469, 0.8853, 0.6722], ["O", 0.3706, 0.9734, 0.6014], ["O", 0.4824, 0.9808, 0.0432], ["Zr", 0.8459, 0.7042, 0.5989], ["O", 0.5556, 0.2082, 0.8888], ["O", 0.0819, 0.6499, 0.1788], ["Zr", 0.4509, 0.7608, 0.2336], ["Zr", 0.8749, 0.9951, 0.7589], ["Hf", 0.4067, 0.1567, 0.9963], ["Zr", 0.073, 0.1724, 0.9191], ["O", 0.194, 0.8194, 0.6753], ["O", 0.1899, 0.8035, 0.9125], ["O", 0.1539, 0.2085, 0.7464], ["O", 0.5031, 0.2337, 0.6128], ["O", 0.3104, 0.0366, 0.87], ["O", 0.3068, 0.1336, 0.1671], ["O", 0.501, 0.8365, 0.8503], ["O", 0.5633, 0.174, 0.355], ["O", 0.2287, 0.4229, 0.3837], ["O", 0.7308, 0.551, 0.5813], ["Zr", 0.6017, 0.3516, 0.2532], ["Hf", 0.2844, 0.3241, 0.23], ["O", 0.8905, 0.84, 0.4493], ["O", 0.5904, 0.0188, 0.5446], ["Zr", 0.675, 0.1886, 0.5195], ["O", 0.0369, 0.8841, 0.2415], ["O", 0.9898, 0.4023, 0.3699], ["O", 0.0176, 0.1194, 0.2782], ["O", 0.2448, 0.264, 0.9529], ["O", 0.1472, 0.5494, 0.6839], ["O", 0.3898, 0.6858, 0.3909], ["O", 0.9643, 0.3787, 0.6034], ["O", 0.7242, 0.6939, 0.9669], ["O", 0.1515, 0.6733, 0.4576], ["O", 0.6338, 0.7991, 0.1545], ["O", 0.9159, 0.5861, 0.7424], ["O", 0.1012, 0.3381, 0.1598], ["O", 0.4204, 0.693, 0.0527], ["O", 0.0886, 0.0339, 0.5366], ["O", 0.5843, 0.5041, 0.1119], ["O", 0.4121, 0.4218, 0.8412], ["Hf", 0.221, 0.39, 0.7891], ["Zr", 0.739, 0.2261, 0.9687], ["O", 0.9307, 0.5965, 0.4741], ["O", 0.7052, 0.925, 0.7866], ["O", 0.8277, 0.0592, 0.5896], ["O", 0.2829, 0.9321, 0.381], ["Zr", 0.5568, 0.6202, 0.5046], ["O", 0.321, 0.197, 0.398], ["Zr", 0.5622, 0.3539, 0.7434], ["Hf", 0.1871, 0.0158, 0.2316], ["Zr", 0.9322, 0.0449, 0.4345], ["Hf", 0.3571, 0.8662, 0.961], ["O", 0.4819, 0.4785, 0.6026], ["O", 0.8348, 0.7101, 0.2499], ["O", 0.2767, 0.8639, 0.1436], ["O", 0.8966, 0.4788, 0.0904], ["Hf", 0.3912, 0.3525, 0.489], ["O", 0.0918, 0.0239, 0.0591], ["O", 0.7332, 0.0424, 0.0206], ["Zr", 0.0753, 0.8068, 0.0554], ["Zr", 0.9191, 0.323, 0.2179], ["O", 0.6347, 0.3782, 0.441]]}, "run_times": ["r²SCAN and HSE06 on the channel's crystal in our DFT code (4 atoms): 11 s on 16 vCPUs (Intel Xeon).", "melt, quench and vibrations of the glass with PET-MAD, 6 runs (99 atoms): 1,718 to 1,877 s each on 4 vCPUs (AMD EPYC).", "r²SCAN relaxation of the glass in our DFT code, 6 runs (99 atoms): 141 to 843 s each on 16 vCPUs (AMD EPYC, Intel Xeon).", "levels of the glass in our DFT code, once with HSE06 and twice with dielectric-dependent PBE0, 6 runs (99 atoms): 269 to 452 s each on 16 vCPUs (AMD EPYC).", "melt and quench of the insulator on the channel with PET-MAD, 10 runs (282 atoms): 961 to 1,487 s each on 16 vCPUs (AMD EPYC).", "r²SCAN relaxation of the stack in our DFT code, 10 runs (372 atoms): 324 to 933 s each on 16 vCPUs (Intel Xeon)."]}